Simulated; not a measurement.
{"formula": "HfRu3Ga2", "space_group": "P-3m1", "property": "plasma frequency and Fermi velocity", "method": {"name": "r²SCAN", "program": "The DFT code and BoltzTraP2 26.3.1", "known_error": "In our tests on 28 metals, its plasma frequencies missed the measured ones by 13% in the median and were mostly too high, most of all in the magnets Fe and FeSn, at 1.7 and 2.6 times the measured."}, "notes": ["BoltzTraP2 interpolated the bands from 238 irreducible k-points. The sums over the Fermi surface are at 300 K, without spin–orbit coupling. The plasma frequency is Drude's, unscreened. All electrons are taken to have one mean free path λ, which isn't calculated. Correlations that make electrons heavier are left out."], "structure": {"cell": {"a": 4.377, "c": 5.269}, "sites": [["Hf", "1a", 0, 0, 0], ["Ru", "1b", 0, 0, 0.5], ["Ru", "2d", "1/3", "2/3", 0.1894], ["Ga", "2d", "1/3", "2/3", 0.6825]], "relaxed_in": "r²SCAN", "starting_structure": "a calculated one from the Alexandria database"}, "values": {"plasma_frequency_eV": 4.34, "rms_fermi_velocity_1e5_m_per_s": 4.15, "resistivity_times_mean_free_path_1e-16_ohm_m2": 12.2, "lowest_plasma_frequency_eV": 3.78, "highest_plasma_frequency_eV": 4.6, "resistivity_times_mean_free_path_along_best_axis_1e-16_ohm_m2": 11.2, "resistivity_times_mean_free_path_along_worst_axis_1e-16_ohm_m2": 14.9}, "ground_state": {"method": "r²SCAN", "program": "dft", "energy_above_hull_meV_per_atom": 0, "magnetic_order": "none"}, "notes_on_the_results": {"notes": ["The plasma frequency is 4.60 eV in the ab plane and 3.78 along c, with a root mean square of 4.34. On their own k-mesh, these sums have 0.61 states per eV and atom at the Fermi level.", "The resistivity times λ is 11.2 × 10⁻¹⁶ Ω m² in the ab plane and 14.9 along c, with a harmonic mean of 12.2."]}, "run_times": {"this_property": ["r²SCAN single point with band energies, 3 runs (6 atoms, 486 k-points): from 11 s (bands at 101 k-points) to 21 s (bands at 320 k-points) on 4 vCPUs (AMD EPYC), summing to 48 s.", "BoltzTraP2, band interpolation and Boltzmann transport, 2 runs (6 atoms, 5 bands): 5 s (101 irreducible k-points) and 5 s (238 irreducible k-points) on 4 vCPUs (AMD EPYC).", "Together these used 3.9 vCPU-minutes."]}}